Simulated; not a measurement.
{"subject": "Diffusion of one Ru adatom on bare GaN(10-10)", "series": ["Adatoms on bare GaN(10-10), in which the adatom changes", "Ru adatoms on bare faces of compounds and semiconductors, in which the substrate changes"], "substrate": "The cell has Ga₄₈N₄₈ and one adatom, in 10.85 × 10.35 Å at 118°, and is 24.6 Å high. The slab was cut from the bulk crystal, with 4 bilayers and a bare, relaxed back. The lowest 2 are held. Its lattice constants are r²SCAN+rVV10's. The clean slab was relaxed in each semilocal method, also from one random shake, which found nothing lower by over 0.02 eV.", "method": {"r²SCAN+rVV10": "Plane-wave PAW in the DFT code, with a cutoff of 510 eV (the middle of a smooth one), 2 × 2 k-points centred on Γ, Gaussian smearing of 0.01 eV extrapolated to zero, and a dipole correction. Spin is collinear, with a free moment. Each site and saddle is converged to 0.03 eV/Å on DFT's own forces, and each saddle's DFT curvature along its path is negative or nearly zero, unless a doubt says otherwise. Forces had an SCF tolerance of 1e-6 eV an atom, which is looser than the default. Each energy had the default, and the program's search for lower electronic states.", "rev-vdW-DF2": "Converged in the same way in the same cell, with a cutoff of 510 eV. Its points began at r²SCAN+rVV10's, and it had no search of its own for other sites or paths.", "PBEsol": "Converged in the same way in the same cell, with a cutoff of 510 eV. Its points began at r²SCAN+rVV10's, and it had no search of its own for other sites or paths.", "HSE06+D3(BJ)": "Single points on r²SCAN+rVV10's structures, at 510 eV, with the search for lower electronic states. D3 has its published weights, under which its coefficients can jump along a path, so the barriers are HSE06's without it. Only each route's highest saddle was repeated.", "search": "The learned potential PET-MAD-S v1.6.0 and then PET-OMat-S v1.0.0, corrected to this case's 52 r²SCAN+rVV10 points, proposed the structures. From 18 unlike places it found 4 sites and traced 8 paths between sites. Exchange with the surface's atoms isn't covered. Every energy here is DFT's, but which sites a saddle joins, and the stability of each point in other directions, rest on that corrected potential. Further rounds let routes stop at minima beneath the surface that lie above the lowest site, but DFT converged no lower route, so the sites and routes are the earlier rounds'.", "left_out": "The energies have no zero-point or thermal part, and no spin–orbit coupling. The cell is neutral, and the surface has no defects but those named."}, "known_errors": ["Against 87 measured barriers on flat faces, mostly of metals, r²SCAN+rVV10's median error is 26% (0.08 eV), more often too high than too low, which misses our mark of 20%. Between cases that share an adatom or a substrate and differ by over 0.1 eV, it has the right order in 169 of 186 pairs, with a mean error of 47% of the mean difference. The measurements have errors too, and those of different laboratories sometimes differ severalfold. Only 9 of them aren't on metals (Ge(001), Si(001), TiO2(110), graphene), and there the median error is 31% (0.09 eV), or 26% in PBEsol.", "Against 26 measured adsorption energies of metal atoms, nearly all on metals, r²SCAN+rVV10's median error is 26% (0.53 eV; always guessing the measured median gives 15%), and it binds too strongly in 21. That misses our mark of 10%.", "A harder search from other starts, begun on another potential, was made for 19 random cases of this sort (4 slower ones, on the less symmetric faces above all, had not ended, and may do worse). It changed 1 of 18 barriers by over 0.03 eV (+0.12 eV), and 3 more had a value in only one of the searches. Rearranged structures are only met by chance, and it met one over 0.1 eV below the usual search's lowest in 4 of those cases. In one its lowest site was 0.1 eV (3%) lower.", "Thicker or wider slabs of this sort weren't tried with an adatom."], "meanings": "An adsorption energy is from the clean slab and the free atom, and is negative where the atom binds. A barrier for hopping is the highest saddle on the lowest route that was found from the adatom's lowest site to a copy of it, less that site's energy. A structure counts as rearranged, and not as a site, if an atom of the slab has left its place, or if the adatom lies over 2 Å below where it would touch the slab from above (by covalent radii).", "doubts": ["Some of these results are doubtful; see the notes after them."], "energies_eV": {"barrier for hopping, in the easiest direction": {"r²SCAN+rVV10": 0.178, "rev-vdW-DF2": 0.273, "PBEsol": 0.425, "HSE06": 0.087}, "barrier for hopping, in any other direction": {"r²SCAN+rVV10": 1.035, "rev-vdW-DF2": 1.302, "PBEsol": 1.406, "HSE06": 1.033}, "adsorption energy": {"r²SCAN+rVV10": -2.984, "rev-vdW-DF2": -3.31, "PBEsol": -3.66, "HSE06+D3(BJ)": -2.758}, "adsorption energy in the rearranged structure": {"r²SCAN+rVV10": -3.093}}, "agreement_between_methods": ["The barrier for hopping spans 0.338 eV among these 4 methods, or 140% of their mean size.", "The adsorption energy spans 0.902 eV among these 4 methods, or 28% of their mean size.", "They agree on the sign of each energy that more than one of them gives."], "rates_per_second": {"about": "At 25, 100, 250 and 400 °C, for crossing one copy of that saddle from the site that its barrier counts from, by transition-state theory with no tunnelling or recrossing. Every method takes r²SCAN+rVV10's prefactors, which treat the adatom alone, on a held slab, as a quantum harmonic oscillator. The prefactors haven't been checked against measurements, and an error of 0.1 eV in a barrier changes a rate 49-fold at 25 °C and 5.6-fold at 400 °C.", "hopping, in the easiest direction": {"prefactor": "1.6e12, 1.6e12, 1.6e12, 1.6e12 (from vibrations of 2.3, 3.5 and 5.0 THz at the site, and 3.6 and 6.7 THz across the saddle)", "note": "The barrier is under 3 kT from 100 °C in HSE06. The motion is then no longer by separate hops, and the rate is only a scale.", "r²SCAN+rVV10": "1.6e9, 6.4e9, 3.2e10, 7.7e10", "rev-vdW-DF2": "3.9e7, 3.4e8, 3.9e9, 1.5e10", "PBEsol": "1.1e5, 3.0e6, 1.3e8, 1.1e9", "HSE06": "5.5e10, 1.1e11, 2.4e11, 3.7e11", "fastest_over_slowest": "5.2e5, 3.7e4, 1.8e3, 3.4e2"}, "hopping, in any other direction": {"prefactor": "2.2e12, 2.2e12, 2.2e12, 2.2e12 (from vibrations of 2.3, 3.5 and 5.0 THz at the site, and 3.9 and 4.6 THz across the saddle)", "r²SCAN+rVV10": "7.1e-6, 2.3e-2, 2.4e2, 4.0e4", "rev-vdW-DF2": "2.2e-10, 5.8e-6, 6.4e-1, 4.0e2", "PBEsol": "3.8e-12, 2.3e-7, 6.3e-2, 6.6e1", "HSE06": "7.7e-6, 2.5e-2, 2.5e2, 4.1e4", "fastest_over_slowest": "2.0e6, 1.1e5, 3.9e3, 6.2e2"}}, "routes_in_r²SCAN+rVV10": {"barrier for hopping, in the easiest direction": "The route runs along [1-210]. On the corrected potential the route has 2 moves, of 1.6 and 1.6 Å, and advances by (-2.8, -1.5) Å.", "barrier for hopping, in any other direction": "The route runs across [1-210]. On the corrected potential the route has 2 moves, of 3.0 and 2.1 Å, and advances by (2.5, -4.5) Å."}, "sites_and_saddles_in_r²SCAN+rVV10": {"lowest site": {"nearest_neighbours_A": "2 N at 2.16, 2 Ga at 2.53, 1 Ga at 2.70", "height_over_the_clean_slab's_outermost_atom_A": 1.44, "most_displaced_atom_of_the_slab": "Ga, by 0.27 Å", "adatom's_Bader_charge_e": 0.31, "adatom's_Hirshfeld_moment_muB": 2.13, "cell's_moment_muB": 2.0, "highest_filled_and_lowest_empty_level_at_the_sampled_k_points_from_the_vacuum_eV": {"r²SCAN+rVV10": [-4.55, -3.85], "HSE06+D3(BJ)": [-5.06, -3.37]}, "atoms_around_the_adatom_A": "Ru 0.00 0.00 0.00; N -1.58 -0.27 -1.45; N 1.09 1.18 -1.45; Ga -0.64 -1.95 -1.47; Ga 1.99 -0.52 -1.47; Ga -0.56 1.03 -2.44; N 1.02 -1.88 -2.44; N -1.47 2.72 -2.37; Ga -3.31 -0.53 -2.21; Ga 2.26 2.49 -2.21"}, "saddle of the hop in the easiest direction": {"energy_over_the_lowest_site_eV": 0.178, "nearest_neighbours_A": "1 N at 1.97, 1 Ga at 2.39", "height_over_the_clean_slab's_outermost_atom_A": 1.72, "most_displaced_atom_of_the_slab": "Ga, by 0.35 Å", "adatom's_Bader_charge_e": 0.21, "adatom's_Hirshfeld_moment_muB": 1.89, "cell's_moment_muB": 2.0, "highest_filled_and_lowest_empty_level_at_the_sampled_k_points_from_the_vacuum_eV": {"r²SCAN+rVV10": [-4.02, -3.46], "HSE06+D3(BJ)": [-4.55, -2.99]}, "adatom's_rough_share_of_the_motion_along_the_path": 0.88, "atoms_around_the_adatom_A": "Ru 0.00 0.00 0.00; N -0.89 0.12 -1.75; Ga 0.06 -1.68 -1.69; N 1.84 1.57 -1.71; Ga 0.21 1.39 -2.64; Ga 2.67 -0.05 -1.90; N 1.73 -1.50 -2.67; Ga -2.62 -0.16 -2.51; N -1.05 -2.98 -2.59; N -0.74 3.08 -2.63"}, "saddle of the hop in another direction": {"energy_over_the_lowest_site_eV": 1.035, "nearest_neighbours_A": "2 Ga at 2.43", "height_over_the_clean_slab's_outermost_atom_A": 1.6, "most_displaced_atom_of_the_slab": "Ga, by 0.12 Å", "adatom's_Bader_charge_e": 0.21, "adatom's_Hirshfeld_moment_muB": 2.07, "cell's_moment_muB": 2.0, "highest_filled_and_lowest_empty_level_at_the_sampled_k_points_from_the_vacuum_eV": {"r²SCAN+rVV10": [-4.71, -3.81], "HSE06+D3(BJ)": [-5.33, -3.39]}, "adatom's_rough_share_of_the_motion_along_the_path": 0.95, "atoms_around_the_adatom_A": "Ru 0.00 0.00 0.00; Ga 1.33 1.00 -1.77; Ga -1.56 -0.57 -1.77; N 0.25 -0.47 -2.51; N 0.40 2.58 -1.61; N -2.38 1.07 -1.61; Ga 1.17 -2.16 -2.42; Ga -1.28 2.36 -2.42; N 2.86 -1.95 -1.59; N 0.08 -3.46 -1.59; N 3.07 1.06 -2.51; N -2.57 -2.00 -2.51"}, "other site 1": {"energy_over_the_lowest_site_eV": 0.132, "nearest_neighbours_A": "1 N at 1.94, 1 Ga at 2.39", "height_over_the_clean_slab's_outermost_atom_A": 1.85, "most_displaced_atom_of_the_slab": "Ga, by 0.37 Å", "adatom's_Bader_charge_e": 0.19, "adatom's_Hirshfeld_moment_muB": 1.89, "cell's_moment_muB": 2.0, "highest_filled_and_lowest_empty_level_at_the_sampled_k_points_from_the_vacuum_eV": {"r²SCAN+rVV10": [-3.92, -3.39]}, "atoms_around_the_adatom_A": "Ru 0.00 0.00 0.00; N -0.30 0.38 -1.88; Ga 0.67 -1.43 -1.80; Ga 0.85 1.65 -2.70; Ga -2.00 0.10 -2.68; N 2.51 1.84 -1.84; N -3.07 -1.20 -1.84; N 2.35 -1.22 -2.75; N -0.42 -2.72 -2.74; Ga 3.35 0.24 -2.09; Ga -2.19 -2.77 -2.10"}, "rearranged structure": {"energy_over_the_lowest_site_eV": -0.109, "nearest_neighbours_A": "1 N at 1.93, 1 N at 1.94, 1 N at 1.97, 1 Ga at 2.73", "height_over_the_clean_slab's_outermost_atom_A": -0.14, "most_displaced_atom_of_the_slab": "Ga, by 2.72 Å, with its neighbours 1 N at 2.01, 1 Ru at 2.73 Å", "adatom's_Bader_charge_e": 0.72, "adatom's_Hirshfeld_moment_muB": 0.0, "highest_filled_and_lowest_empty_level_at_the_sampled_k_points_from_the_vacuum_eV": {"r²SCAN+rVV10": [-4.69, -4.1]}, "atoms_around_the_adatom_A": "Ru 0.00 0.00 0.00; N 1.77 0.19 -0.77; N -1.12 -1.38 -0.76; N -0.94 1.72 0.18; Ga -0.78 1.46 2.17; Ga 1.37 0.76 -2.62; Ga -1.39 -0.73 -2.62; Ga 0.18 3.01 -0.72; Ga -2.62 1.49 -0.72; Ga 2.67 -1.54 -0.64; Ga -0.17 -3.08 -0.64; Ga 2.74 1.65 -0.07; Ga -2.88 -1.40 -0.07; N 1.54 -2.83 0.12; N 0.31 -0.57 -3.52; N 0.46 2.47 -2.60; N -2.33 0.96 -2.60; N 1.84 3.22 0.14; N -3.70 0.21 0.14"}}, "clean_surface": {"band_edges_on_a_Γ_centred_2x2_mesh_from_the_vacuum_eV": {"r²SCAN+rVV10": [-5.87, -3.9], "HSE06+D3(BJ)": [-6.27, -3.46]}, "the_same_at_the_k_points_of_the_adatom's_runs,_which_can_miss_the_edges": {"r²SCAN+rVV10": [-5.87, -3.91], "HSE06+D3(BJ)": [-6.27, -3.46]}}, "free_atom": {"moment_muB": {"r²SCAN+rVV10": 4.0, "rev-vdW-DF2": 4.0, "PBEsol": 4.0, "HSE06+D3(BJ)": 4.0}}, "notes_on_the_results": {"doubts": ["r²SCAN+rVV10 converged on a lower minimum than the one given, which the search's last paths don't include, so it may have missed a lower site.", "The search met a structure in which the atom has gone beneath the surface, or displaced or reacted with its atoms, and which is 0.11 eV lower in r²SCAN+rVV10. So any barriers are those of a metastable adatom, and the barrier to that structure, which wasn't calculated, may be lower."]}, "run_times": ["r²SCAN+rVV10 relaxation of a clean slab (96 atoms): 100 s on 16 vCPUs (AMD EPYC).", "search for sites and paths on the learned potential PET-MAD-S v1.6.0 (97 atoms): 238 s on 8 vCPUs (Intel Xeon).", "r²SCAN+rVV10 single points that steer the search in the DFT code, 8 runs (97 atoms): 77 to 411 s each on 16 vCPUs (AMD EPYC).", "search for sites and paths on the learned potential PET-OMat-S v1.0.0, corrected to the DFT points so far, 7 runs (97 atoms): 223 to 328 s each on 8 vCPUs (AMD EPYC, Intel Xeon).", "r²SCAN+rVV10 points that settle a minimum, and its search for lower states, in the DFT code, 3 runs (97 atoms): 465 to 774 s each on 16 vCPUs (AMD EPYC, Intel Xeon).", "r²SCAN+rVV10 points that settle a saddle, and its search for lower states, in the DFT code, 5 runs (97 atoms): 422 to 1,420 s each on 16 vCPUs (AMD EPYC).", "r²SCAN+rVV10 single point of a clean slab, with the search for lower states, in the DFT code (96 atoms): 75 s on 16 vCPUs (AMD EPYC).", "r²SCAN+rVV10 states of a free atom in the DFT code (1 atoms): 43 s on 8 vCPUs (AMD EPYC).", "r²SCAN+rVV10 single point of a clean slab, for its band edges, in the DFT code (96 atoms): 11 s on one H200.", "r²SCAN+rVV10 single points for the adatom's vibrations in the DFT code, 3 runs (97 atoms): 351 to 477 s each on 16 vCPUs (AMD EPYC).", "rev-vdW-DF2 relaxation of a clean slab, 2 runs (96 atoms): 28 to 140 s each on 16 vCPUs (AMD EPYC).", "rev-vdW-DF2 single point of a clean slab, with the search for lower states, in the DFT code (96 atoms): 91 s on 16 vCPUs (AMD EPYC).", "rev-vdW-DF2 states of a free atom in the DFT code (1 atoms): 30 s on 8 vCPUs (AMD EPYC).", "rev-vdW-DF2 points that settle a minimum, and its search for lower states, in the DFT code, 2 runs (97 atoms): 299 to 455 s each on 16 vCPUs (AMD EPYC).", "rev-vdW-DF2 points that settle a saddle, and its search for lower states, in the DFT code, 2 runs (97 atoms): 207 to 382 s each on 16 vCPUs (AMD EPYC).", "PBEsol relaxation of a clean slab, 2 runs (96 atoms): 22 to 100 s each on 16 vCPUs (AMD EPYC).", "PBEsol single point of a clean slab, with the search for lower states, in the DFT code (96 atoms): 62 s on 16 vCPUs (AMD EPYC).", "PBEsol states of a free atom in the DFT code (1 atoms): 14 s on 8 vCPUs (AMD EPYC).", "PBEsol points that settle a minimum, and its search for lower states, in the DFT code, 2 runs (97 atoms): 359 to 440 s each on 16 vCPUs (AMD EPYC).", "PBEsol points that settle a saddle, and its search for lower states, in the DFT code, 2 runs (97 atoms): 320 to 465 s each on 16 vCPUs (AMD EPYC).", "HSE06+D3(BJ) single point of a clean slab, with the search for lower states, in the DFT code (96 atoms): 38 s on one H200.", "HSE06+D3(BJ) states of a free atom in the DFT code (1 atoms): 48 s on 8 vCPUs (AMD EPYC).", "HSE06+D3(BJ) single point of a clean slab, for its band edges, in the DFT code (96 atoms): 11 s on one H200.", "HSE06+D3(BJ) single points, with the search for lower states, in the DFT code (97 atoms): 186 s on one H200."]}